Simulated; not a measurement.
{"formula": "Sr3O(CO4)", "space_group": "I4/mcm", "property": "point defect", "of": {"defect": "Li on Sr's site", "site": ["Sr", "8h", 0.1814, 0.6814, 0]}, "method": {"name": "DD-RSH-CAM supercell at one k-point, with the atoms held where r²SCAN left them after a search in PBEsol, and corrected for its size", "program": "VASP 6.6.1, with our DFT code for the band gap and the permittivities, and pydefect 0.10.1 for the correction", "known_error": "Four deep acceptors' levels were 0.4 to 1.2 eV deeper than measured."}, "notes": ["VASP then ran DD-RSH-CAM on four of the defect's structures and on the perfect cell, with the atoms held. Those are the states that were stable in r²SCAN or might become so, and the hybrid hasn't tested any other charge. The valence-band top is the perfect cell's highest level, moved by r²SCAN's step from its k-point to the true top, and the gap of 8.4 eV is DD-RSH-CAM's by our DFT code. DD-RSH-CAM's share of exact exchange falls from 100% at short range to 30% at long range, which is the inverse of the crystal's electronic permittivity, and is half way between at 0.3 Å.", "This Li has no valence electron left to give once the defect's charge is −1, so at +1 the further holes are on the host's atoms. Only the nearest neighbours are listed, so longer bonds may be left out.", "In our tests on nine oxides of Zn, Cd or main-group metals, DD-RSH-CAM's gap was always wider than the measured one, by 0.7 eV on average. So this gap may be too wide, and levels may lie nearer one edge or both than is given.", "The remaining notes are on the crystal's structure and ground state.", "The gap in r²SCAN is typically 20 to 30% too narrow, by our tests."], "caution": "Some of these results are doubtful; see the notes after them.", "structure": {"cell": {"a": 6.816, "c": 10.023}, "sites": [["Sr", "4a", 0, 0, 0.25], ["Sr", "8h", 0.1814, 0.6814, 0], ["C", "4b", 0, 0.5, 0.25], ["O", "4c", 0, 0, 0], ["O", "16l", 0.1182, 0.6182, 0.3328]], "relaxed_in": "r²SCAN", "starting_structure": "a guess, made by putting other elements into a known structure and scaling its cell"}, "values": {"host_band_gap_eV": 8.37, "stable_charges": [1, -1], "transition_levels": [{"charges": "+1/-1", "above_valence_band_eV": 2.45, "below_conduction_band_eV": 5.92}]}, "ground_state": {"method": "r²SCAN", "program": "our DFT code", "energy_above_hull_meV_per_atom": 71, "magnetic_order": "none"}, "notes_on_the_results": {"notes": ["Charges from +3 to −1 were calculated, in a supercell of 72 atoms whose images lie 9.6 Å apart. There, at one mean-value k-point, away from Γ, VASP relaxed 17 defect structures with PBEsol, and then, with r²SCAN, the best at each charge that the defect held. A relaxation stops, often at its first step in the second functional, once it is predicted to gain under 4 meV more in the first or 8 meV in the second, and that gain is counted. One that runs out of steps may have up to 50 meV left. The size correction (after Kumagai and Oba) uses a static permittivity of 13.6 to 17.1 by axis. Of two sites it is on the one that is lowest at a charge of −1, by 0.16 eV in PBEsol. Its other charges were started only there, and on another site its levels may differ.", "As the Fermi level rises through the gap, the defect's charge goes from +1 to −1. (+1/−1) lies 2.45 eV above the valence-band top and 5.92 eV below the conduction-band bottom. It takes more than one electron at once (negative U), and there the charge 0 lies 0.72 eV higher.", "Counting from the valence-band top, the study from r²SCAN's energies, in HSE06's gap of 6.6 eV, has (+1/−1) at 1.13 eV. That puts (+1/−1) 5.45 eV below HSE06's conduction-band bottom.", "At a charge of −1, it has 3 O at 2.00 Å, where Sr had 8 O at 2.50 to 2.68 Å (of which 5 O are now 2.91 to 3.60 Å away), and lies 0.8 Å off the site. At a charge of +1, it has 4 O at 1.96 to 2.62 Å, where Sr had 8 O at 2.50 to 2.68 Å (of which 4 O are now 2.89 to 3.00 Å away), and lies 0.5 Å off the site, and one O atom has moved 1.7 Å off its site, and two O have formed a bond of 1.51 Å.", "At a charge of +1, DD-RSH-CAM leaves a force of 1.8 eV/Å, net of any in the perfect cell, on an atom, so that state might gain up to some tenths of an eV by relaxing."]}, "run_times": {"this_property": ["Our DFT code, r²SCAN DFPT permittivity and Born charges with their ground state (18 atoms, 75 k-points, further k-points of its own for the field's response): 9 s on 16 vCPUs (Intel Xeon).", "Our DFT code, RPA@r²SCAN dielectric matrix at one q-point with its ground state (18 atoms, 4 k-points, 971 empty bands, 150 eV screening cutoff): 32 s on 16 vCPUs (Intel Xeon).", "Our DFT code, DD-RSH-CAM single point (18 atoms, 3×3×3 k-mesh): 23 s on 16 vCPUs (Intel Xeon).", "Our DFT code, DD-RSH-CAM's screened stand-in single point with band energies (18 atoms, 3×3×3 k-mesh, bands at 2 k-points): 47 s on 16 vCPUs (Intel Xeon).", "Our DFT code, r²SCAN single point (18 atoms, 75 k-points): 6 s on 4 vCPUs (Intel Xeon).", "Our DFT code, HSE06 single point with band energies (18 atoms, 3×3×3 k-mesh, bands at 2 k-points): 27 s on 16 vCPUs (AMD EPYC).", "Our DFT code, r²SCAN single point with band energies (18 atoms, 75 k-points, bands at 4 k-points): 13 s on 4 vCPUs (Intel Xeon).", "Our DFT code, r²SCAN DFPT Γ-point phonons, permittivity and Born charges with their ground state (18 atoms, 75 k-points, further k-points of its own for the field's response): 41 s on 16 vCPUs (Intel Xeon).", "pydefect, finite-size charge corrections, 34 runs: 1 to 6 s each on 4 vCPUs, summing to 97 s.", "Its runs, timed or not, include those on the perfect crystal, and the semilocal search for the defect's structures."]}}